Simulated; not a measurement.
{"formula": "ScAsO3", "space_group": "R3m", "property": "large polarons", "method": {"name": "r²SCAN, by Fröhlich's model and Feynman's solution of it, from the band masses, the Born charges and the vibrations at Γ", "program": "our DFT code", "known_error": "In our tests on six simple semiconductors and halides, the electrons' coupling lay within 20% of the value that follows from measurements in five (listed by Devreese, arXiv:cond-mat/0004497) and was half of it in CuCl (whose measured phonon we took from memory), and holes, edges of d or f bands and compounds of Pb, Bi or Po weren't tested."}, "notes": ["Spin–orbit coupling is left out. Where an edge is made of the levels of As, other than s levels, it can change that carrier's mass severalfold, and the other values change with the mass.", "Masses are in electron masses, at the polar phonons' energy from each band edge, and α is the Fröhlich coupling. The model leaves out short-range forces, which can trap a carrier whatever its α.", "Here k is in the reciprocal vectors of the cell that is given.", "The remaining notes are on the crystal's structure and ground state.", "The gap in r²SCAN is typically 20 to 30% too narrow, by our tests."], "values": {"electron_frohlich_coupling": 2.37, "electron_polaron_binding_meV": 193, "electron_polaron_mass_m_e": 2.3, "hole_frohlich_coupling": 2.95, "hole_polaron_binding_meV": 243, "hole_polaron_mass_m_e": null, "mean_longitudinal_polar_phonon_meV": 79}, "structure": {"cell": {"a": 5.748, "c": 7.619}, "sites": [["Sc", "3a", 0, 0, 0], ["As", "3a", 0, 0, 0.3626], ["O", "9b", 0.1857, 0.8143, 0.8915]], "relaxed_in": "r²SCAN", "starting_structure": "a calculated one, made by putting other elements into a structure from the Materials Project or the Crystallography Open Database and relaxing it with the learned potential PET-OMat"}, "ground_state": {"method": "r²SCAN", "program": "our DFT code", "energy_above_hull_meV_per_atom": 29, "magnetic_order": "none"}, "notes_on_the_results": {"notes": ["ε∞ is 3.75 and ε₀ is 9.29, and 1/ε∞ − 1/ε₀, as a mean over directions, is 0.158. The longitudinal polar modes that screen most lie between 46 and 95 meV.", "Electrons, at the zone-boundary point k = (0.5, 0, 0.5): the conductivity mass is 1.4, and α uses ⟨√m⟩² = 1.3. Summed over the polar modes, α is 2.37, and with a mean phonon of 79 meV the length √(ħ/2mω) is 6.1 Å. The polaron is bound by 193 meV, and its mass is 2.3.", "Holes, at the zone-boundary point k = (0, 0, 1.5): the conductivity mass is 2.0, and α uses ⟨√m⟩² = 2.0. Summed over the polar modes, α is 2.95, and with a mean phonon of 79 meV the length √(ħ/2mω) is 4.9 Å. The polaron is bound by 243 meV, and its mass is 3.8. So heavy a carrier, with so short a length, may really be a small polaron, which this model doesn't describe. Another valley at a point near k = (0.34, 0.31, 0.5), 0.09 eV further from the gap, is left out. By another interpolation of the bands, summed over the whole zone with any other valleys, the conductivity mass is about 2.7 instead, so the polaron's mass counts as no value.", "Each band within 0.12 eV of an edge is calculated out to 0.4 Å⁻¹ from it, and interpolated smoothly between the calculated directions. The conductivity mass is from the carriers' mean squared speed in those bands, by Boltzmann's weights. Their kT is set to two fifths of the phonons' energy, so that a parabolic band's current would be carried at that energy.", "For the coupling and the range of masses, a band is taken as a parabola in each direction, which understates α and the polaron's mass where it flattens further out. Where it doesn't reach the phonons' energy, the parabola is fitted where it comes nearest to that, and is rough. In the coupling, a split-off band counts by its Boltzmann factor at 300 K, or is left out if it's over 0.04 eV away and flat in some direction. A polaron's mass is the conductivity mass times the factor that Feynman's whole solution gives for the ellipsoid that best fits its band.", "The remaining notes are on the crystal's structure and ground state.", "An estimate puts this formula's other structure higher. It rests on a stored DFT result in VASP's r²SCAN, shifted by a fit to the scale of our DFT code's r²SCAN. Only the shift depends on a structure that a learned potential relaxed."]}, "run_times": {"this_property": ["Our DFT code, r²SCAN DFPT Γ-point phonons, permittivity and Born charges with their ground state (5 atoms, 112 k-points, further k-points of its own for the field's response): 20 s on 4 vCPUs (AMD EPYC).", "Our DFT code, r²SCAN single point with band energies, 5 runs (5 atoms, 112 k-points): from 3 s to 6 s (both of those: bands at 15 k-points) on 4 vCPUs (AMD EPYC), summing to 23 s.", "Together these used 2.9 vCPU-minutes."]}}